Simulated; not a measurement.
{"formula": "Cs2SrPu3O12", "space_group": "P-1", "property": "Bader charges", "method": {"name": "r²SCAN+U (U = 1 eV on Pu), with Bader's analysis of the density", "program": "our DFT code", "known_error": "In our tests on over 100 crystals, our DFT code's and VASP's mean charges of an element differed by 0.01 e in the median, and by about 0.3 e at most, in perchlorates, where our DFT code's match a calculation with all the electrons."}, "notes": ["Sites are numbered by element in the order of the structure's list, and are given only where an element's atoms differ by 0.05 e or more.", "A Bader charge is not an oxidation state: in a salt it's usually smaller, and in an alloy it also counts how the atoms share the space.", "Our own script averages the atoms' charges, and gives any maximum of the density on a bond between two like atoms of a non-metal or metalloid to those atoms.", "The values leave out spin–orbit coupling.", "The remaining notes are on the crystal's structure and ground state.", "An order of f orbitals can distort a crystal far more here than it really does.", "With spin–orbit coupling a gap in r²SCAN+U is usually too narrow, so it needn't be nearer the real one than the gap without.", "r²SCAN+U can choose the wrong magnetic order, or give one to a crystal that really has none."], "caution": "The crystal's structure or ground state is in some doubt; see the notes after the results.", "structure": {"cell": {"a": 7.19, "b": 7.43, "c": 7.453, "alpha": 64.59, "beta": 65.3, "gamma": 65.44}, "sites": [["Cs", "2i", 0.3592, 0.3936, 0.3976], ["Sr", "1a", 0, 0, 0], ["Pu", "1b", 0, 0, 0.5], ["Pu", "1c", 0, 0.5, 0], ["Pu", "1d", 0.5, 0, 0], ["O", "2i", 0.0049, 0.69, 0.6859], ["O", "2i", 0.1907, 0.9896, 0.6089], ["O", "2i", 0.1954, 0.6049, 0.9877], ["O", "2i", 0.2277, 0.2619, 0.8886], ["O", "2i", 0.2362, 0.886, 0.2595], ["O", "2i", 0.4663, 0.8764, 0.8624]], "relaxed_in": "r²SCAN+U (U = 1 eV on Pu)", "starting_structure": "a calculated one from the Alexandria database"}, "values": {"mean_charges_e": {"Cs": 0.91, "Sr": 1.68, "Pu": 2.76, "O": -0.98}, "charges_of_unlike_sites_e": {"Pu1": 2.78, "Pu2": 2.78, "Pu3": 2.72, "O1": -1.03, "O2": -0.9, "O3": -0.9, "O4": -1.09, "O5": -1.1, "O6": -0.86}, "mean_basin_volumes_Å3": {"Cs": 35.3, "Sr": 17.2, "Pu": 13.6, "O": 15.3}}, "ground_state": {"method": "r²SCAN+U", "program": "our DFT code", "energy_above_hull_meV_per_atom": 6, "magnetic_order": "ferrimagnetic"}, "notes_on_the_results": {"notes": ["The remaining notes are on the crystal's structure and ground state.", "The crystal's relaxation moved far from the starting structure.", "The crystal's relaxation began in space group R-3m with 18 atoms in the primitive cell, and didn't keep that symmetry.", "The ground state's moments on plutonium are the spins alone, without the orbital moments that spin–orbit coupling brings. The real moments on plutonium, and their order, may be quite different, or they may vanish."]}, "run_times": {"this_property": ["Our DFT code, r²SCAN+U single point with Bader charges (18 atoms, 144 k-points, spin-polarised): 69 s on 16 vCPUs (Intel Xeon)."]}}